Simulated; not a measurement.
{"formula": "C4H3N3O", "space_group": "Pna2_1", "property": "effective masses", "method": {"name": "r²SCAN+rVV10 without spin–orbit coupling or phonons, as the bare bands' conductivity masses, averaged over each edge's carriers at 300 K", "program": "The DFT code and BoltzTraP2 26.3.1"}, "notes": ["A carrier's mass is the harmonic mean over directions.", "The distance to the next band is the least at one k-point, among the states within 0.1 eV of the edge.", "Values are capped at 50 mₑ. A heavier mass is only rough, and the interpolation's noise can make it far too light.", "Coordinates of k are in the reciprocal axes of the conventional cell.", "The remaining notes are on the crystal's structure and ground state.", "In a crystal of molecules, the gap in r²SCAN+rVV10 was typically 35 to 45% narrower than by G₀W₀ in our tests."], "values": {"electron_mass_mₑ": 3.5, "electron_masses_by_direction_mₑ": {"along a": 1.3, "along c": 31, "along b": 33}, "electron_density_of_states_mass_mₑ": 11, "effective_density_of_conduction_states_at_300_K_per_cm3": 9.1e+20, "conduction_bottom_at": "zone-boundary point k = (0, 0.5, 0.5)", "distance_to_the_next_conduction_band_eV": 0.0, "hole_mass_mₑ": 7.8, "hole_masses_by_direction_mₑ": {"along a": 3.7, "along c": 9.6, "along b": "over 50"}, "hole_density_of_states_mass_mₑ": 16, "effective_density_of_valence_states_at_300_K_per_cm3": 1.6e+21, "valence_top_at": "near k = (0.11, 0.44, 0.33)", "distance_to_the_next_valence_band_eV": 0.0}, "structure": {"cell": {"a": 12.636, "b": 9.628, "c": 3.55}, "sites": [["C", "4a", 0.1026, 0.2241, 0], ["C", "4a", 0.1451, 0.4295, 0.2608], ["C", "4a", 0.1645, 0.8676, 0.8865], ["C", "4a", 0.2343, 0.3422, 0.2516], ["H", "4a", 0.0107, 0.6157, 0.5383], ["H", "4a", 0.0564, 0.1436, 0.8659], ["H", "4a", 0.2427, 0.6386, 0.5209], ["O", "4a", 0.1328, 0.5513, 0.3853], ["N", "4a", 0.0651, 0.3494, 0.0982], ["N", "4a", 0.0805, 0.8911, 0.0033], ["N", "4a", 0.2034, 0.2165, 0.0918]], "relaxed_in": "r²SCAN+rVV10", "starting_structure": "a measured one from the Crystallography Open Database"}, "ground_state": {"method": "r²SCAN+rVV10", "program": "dft", "energy_above_hull_meV_per_atom": 226, "magnetic_order": "none"}, "notes_on_the_results": {"notes": ["Two bands meet at the conduction bottom, to within 5 meV.", "Holes, whose edge lies at a point near k = (0.11, 0.44, 0.33): 3.74 mₑ along a, 9.61 along c and 89 along b, with a harmonic mean of 7.84. Their density-of-states mass, with all bands and valleys, is 16.0 mₑ. At the edge's own wavevector, the next band lies 0.02 eV lower. Among the states within 0.1 eV of the edge, that vertical distance falls to zero."], "on_the_method": {"known_error": "We have no test on crystals of molecules or on bands as narrow as its electrons' and holes', whose masses depend strongly on the functional, and whose real carriers often hop as small polarons."}}, "run_times": {"this_property": ["r²SCAN+rVV10 single point with band energies, 7 runs (44 atoms, 24 k-points): from 7 s (bands at 1 k-point) to 2.1 min (bands at 241 k-points) on 16 vCPUs, summing to 6.8 min.", "BoltzTraP2, band interpolation and Boltzmann transport (44 atoms, 8 bands, 521 irreducible k-points): 16 s on 4 vCPUs (AMD EPYC).", "Together these used 1.8 vCPU-hours."]}}